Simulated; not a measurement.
{"formula": "Zr2Ir9Zn", "space_group": "P4/mmm", "property": "electric field gradients and quadrupole couplings", "method": {"name": "r²SCAN", "program": "dft", "known_error": "These runs use the DFT code's usual PAW data, as the ground state did."}, "notes": ["The gradients are for atoms at rest. Vzz is the tensor's principal value of largest size. A coupling is the size of eQVzz/h, for the isotope's tabulated quadrupole moment Q (Stone, IAEA, INDC(NDS)-0833, 2021). A site's number counts its element's sites in the structure's order.", "Spin–orbit coupling is left out, which can move the gradients at and beside Ir. In our tests it moved some heavy elements' by next to nothing, and Bi's in Bi₂Se₃ by over half.", "The gradients are those of the magnetic state, whose order, uneven filling of the orbitals or slight distortion can give a site a gradient or an asymmetry that the structure's symmetry forbids. Where it makes a site's atoms differ, the largest is given. An NQR line leaves out the hyperfine field of that order, which would split it."], "caution": "Some of these results are doubtful; see the notes after them.", "values": {"sites": {"Zr": {"Vzz_1e21_V_per_m2": -0.8, "asymmetry": 0.0, "isotope": "91Zr", "quadrupole_coupling_size_MHz": 3.42, "highest_NQR_line_MHz": 1.03}, "Ir1": {"Vzz_1e21_V_per_m2": -1.68, "asymmetry": 0.0, "Vzz_axis": "along c", "isotope": "191Ir", "quadrupole_coupling_size_MHz": 33.2, "highest_NQR_line_MHz": 16.6}, "Ir2": {"Vzz_1e21_V_per_m2": -6.39, "asymmetry": 0.63, "Vzz_axis": "at right angles to c", "isotope": "191Ir", "quadrupole_coupling_size_MHz": 126, "highest_NQR_line_MHz": 67.0}, "Ir3": {"Vzz_1e21_V_per_m2": -10.3, "asymmetry": 0.0, "Vzz_axis": "along c", "isotope": "191Ir", "quadrupole_coupling_size_MHz": 204, "highest_NQR_line_MHz": 102}, "Ir4": {"Vzz_1e21_V_per_m2": -6.88, "asymmetry": 0.67, "Vzz_axis": "at right angles to c", "isotope": "191Ir", "quadrupole_coupling_size_MHz": 136, "highest_NQR_line_MHz": 72.7}, "Zn": {"Vzz_1e21_V_per_m2": 0.88, "asymmetry": 0.0, "isotope": "67Zn", "quadrupole_coupling_size_MHz": 2.6, "highest_NQR_line_MHz": 0.781}}}, "structure": {"cell": {"a": 3.939, "c": 11.631}, "sites": [["Zr", "2g", 0, 0, 0.328], ["Ir", "1c", 0.5, 0.5, 0], ["Ir", "2e", 0, 0.5, 0.5], ["Ir", "2h", 0.5, 0.5, 0.3315], ["Ir", "4i", 0, 0.5, 0.1587], ["Zn", "1a", 0, 0, 0]], "relaxed_in": "r²SCAN", "starting_structure": "a calculated one from the Alexandria database"}, "ground_state": {"method": "r²SCAN", "program": "dft", "energy_above_hull_meV_per_atom": 61, "magnetic_order": "antiferromagnetic", "kind_of_order_is_decided_in_this_method": false}, "notes_on_the_results": {"notes": ["At Ir1, a coarser mesh of k-points changes the gradient by 11%.", "At Ir2, a coarser mesh of k-points changes the gradient by 5%.", "At Ir4, a coarser mesh of k-points changes the gradient by 5%.", "By Löwdin's projections in the DFT code, Ir2's d orbitals hold 7.94 electrons, and dxy + dx²−y² − (dxz + dyz)/2 − dz² is +0.10, with z along the axis of Vzz; Ir3's d orbitals hold 7.94 electrons, and dxy + dx²−y² − (dxz + dyz)/2 − dz² is +0.09, with z along the axis of Vzz; Ir4's d orbitals hold 8.00 electrons, and dxy + dx²−y² − (dxz + dyz)/2 − dz² is +0.13, with z along the axis of Vzz. These counts move charge from anions to cations, so they compare only between sites with like neighbours, and to about 0.03 electron. A positive imbalance makes Vzz more positive, but uneven p orbitals, which aren't counted, often outweigh it.", "The gradient at Ir1, Ir2, Ir3 and Ir4 is less sure than the known error says.", "At Zr and Zn, a coarser mesh of k-points may change the gradient by up to a quarter, or by 0.04 × 10²¹ V/m² where it is small.", "The remaining notes are on the crystal's structure and ground state.", "The magnetic order is undecided, since the lowest states are too close to rank with confidence. DFT often gives a metal weak moments that the real one lacks, so this one's may not be real.", "The moments vanish in a run with spin–orbit coupling, so the magnetic order that is given may exist only without it."]}, "run_times": {"this_property": ["r²SCAN single point with electric field gradients (24 atoms, 512 k-points, spin-polarised): 4.4 min on 16 vCPUs (Intel Xeon).", "r²SCAN single point with electric field gradients on a coarser k-mesh as a check (24 atoms, 324 k-points, spin-polarised): 89 s on 16 vCPUs (Intel Xeon).", "r²SCAN single point (24 atoms, 324 k-points, spin-polarised): 83 s on 16 vCPUs (Intel Xeon).", "Together these used 1.9 vCPU-hours."]}}